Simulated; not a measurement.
{"formula": "In7AlAs8", "space_group": "F-43m", "property": "spin–orbit splittings at the band edges", "method": {"name": "r²SCAN with spin–orbit coupling", "program": "dft", "known_error": "In our tests on 11 semiconductors with no atom heavier than tellurium, r²SCAN's split-off energies were typically 5% under the measured ones (in Carrier and Wei, arXiv:cond-mat/0403409), while its gaps are usually too narrow, and its spin splittings have had only one test against measurement (Sakano et al., arXiv:1205.3005)."}, "notes": ["The bands, and so the gap, were made self-consistent with spin–orbit coupling, with no atom moved."], "caution": "The crystal's structure or ground state is in some doubt; see the notes after the results.", "structure": {"cell": {"a": 12.055}, "sites": [["In", "4a", 0, 0, 0], ["In", "24g", 0.0007, 0.25, 0.25], ["Al", "4b", 0.5, 0.5, 0.5], ["As", "16e", 0.3804, 0.3804, 0.3804], ["As", "16e", 0.875, 0.875, 0.875]], "relaxed_in": "r²SCAN+rVV10", "starting_structure": "an ordered model of a disordered alloy, made by putting other elements into a structure from the Materials Project or the Crystallography Open Database and relaxing it with the learned potential PET-OMat"}, "values": {"r²SCAN_gap_without_the_coupling_eV": 0.43, "r²SCAN_gap_with_the_coupling_eV": 0.33, "valence_top_at": "Γ", "conduction_bottom_at": "Γ", "valence_split_off_energy_eV": 0.33, "valence_spin_splitting_meV": 0, "conduction_spin_splitting_meV": 0, "conduction_spin_splitting_coefficient_α_eV_Å": "under 0.05"}, "ground_state": {"method": "r²SCAN+rVV10", "program": "dft", "energy_above_hull_meV_per_atom": 8, "magnetic_order": "none"}, "notes_on_the_results": {"notes": ["Without the coupling, the valence edge at Γ is a threefold level. With it, the edge there is fourfold, counting spins, and a twofold level lies 329 meV lower, which is the split-off energy.", "Without the coupling, the conduction edge isn't a threefold level that lies clear of the other bands, so it gets no split-off energy.", "Spins at the valence edge: the band's two branches lie within 1 meV of each other. At Γ the level is fourfold, or nearly, so no one linear coefficient describes it.", "Spins at the conduction edge: the band's two branches lie within 1 meV of each other. Near Γ they have no splitting that is linear in k, or one with a coefficient under 0.05 eV Å.", "The remaining notes are on the crystal's structure and ground state.", "In r²SCAN+rVV10, a gap as narrow as this crystal's is often half the real one, or less."]}, "run_times": {"this_property": ["r²SCAN single point, 2 runs (16 atoms): 6 s (3×3×3 k-mesh) and 12 s (5×5×5 k-mesh) on 4 vCPUs (AMD EPYC).", "r²SCAN single point with band energies (16 atoms, 4×4×4 k-mesh, bands at 32 k-points): 15 s on 16 vCPUs (AMD EPYC).", "r²SCAN single point with band energies (16 atoms, 4×4×4 k-mesh, bands at 2 k-points): 10 s on 4 vCPUs (AMD EPYC).", "r²SCAN+SOC single point with band energies (16 atoms, 4×4×4 k-mesh, with a search for the band edges over many further k-points): 53 s on 16 vCPUs (AMD EPYC).", "Together these used 20 vCPU-minutes."]}}